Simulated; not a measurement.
{"formula": "CaGe2O5", "space_group": "P-1", "property": "Seebeck coefficient against doping and temperature", "of": {"carriers": "electrons"}, "method": {"name": "Boltzmann equation at a constant relaxation time, on HSE06's bands with spin–orbit coupling, as our own script fitted them to its levels and r²SCAN's", "program": "The DFT code and BoltzTraP2 26.3.1", "known_error": "In our only tests with gaps over 1 eV in r²SCAN, on three oxides and TiCoSb, whose gaps reach 2.2 eV, it fell short of all 14 measured coefficients, typically by a third."}, "notes": ["BoltzTraP2 interpolated the bands from 349 k-points that symmetry leaves distinct, and misses further points near the edges by about 1 meV.", "Each mass is that of one parabolic band with as many electrons and the same conductivity or Seebeck coefficient.", "The values without an axis are for grains of all orientations side by side. In so low a symmetry the axes are the conductivity's principal ones, which are found anew at each doping and temperature.", "While one sign of carrier conducts, the coefficient depends on how the relaxation time changes with energy, and not on its length. The second set of values has scattering in proportion to the density of states, which in doped crystals missed measurements by more, nearly always falling short, and sometimes had the wrong sign.", "The highest power factor is sought among the dopings of 10¹⁷ to 10²¹ per cm³ that give the coefficient the carriers' own sign, and leave the Fermi level within 0.5 eV of the gap.", "Doping only moves the Fermi level in the static crystal's bands, which is crude at 10²¹ per cm³. Phonon drag and polarons are left out, and whether the crystal can be so doped or so heated isn't calculated.", "The remaining notes are on the crystal's structure and ground state.", "The gap in r²SCAN is typically 20 to 30% too narrow, by our tests."], "caution": "Some of these results are doubtful; see the notes after them.", "structure": {"cell": {"a": 5.423, "b": 5.535, "c": 6.882, "alpha": 105.18, "beta": 101.94, "gamma": 106.74}, "sites": [["Ca", "2i", 0.3388, 0.6808, 0.2307], ["Ge", "1a", 0, 0, 0], ["Ge", "1b", 0, 0, 0.5], ["Ge", "2i", 0.3113, 0.6807, 0.742], ["O", "2i", 0.068, 0.9298, 0.2459], ["O", "2i", 0.0786, 0.685, 0.8848], ["O", "2i", 0.2597, 0.3571, 0.5811], ["O", "2i", 0.3, 0.8868, 0.5889], ["O", "2i", 0.3778, 0.2345, 0.0655]], "relaxed_in": "r²SCAN", "starting_structure": "a measured one from the Crystallography Open Database"}, "values": {"net_doping_per_cm3": [1e+18, 1e+19, 1e+20, 1e+21], "seebeck_coefficient_microvolt_per_K": {"300 K": [-361, -175, -50, null], "600 K": [-451, -257, -95, null], "900 K": [-504, -309, -133, null]}, "seebeck_coefficient_with_scattering_by_density_of_states_microvolt_per_K": {"300 K": [-313, -135, -30, null], "600 K": [-402, -211, -62, null], "900 K": [-454, -259, -91, null]}, "seebeck_coefficient_by_axis_microvolt_per_K": {"best conducting": {"300 K": [-362, -175, -50, null], "600 K": [-451, -258, -96, null], "900 K": [-505, -309, -134, null]}, "second": {"300 K": [-361, -175, -50, null], "600 K": [-451, -257, -95, null], "900 K": [-504, -308, -133, null]}, "third": {"300 K": [-361, -175, -50, null], "600 K": [-451, -257, -95, null], "900 K": [-504, -308, -132, null]}}, "conductivity_over_relaxation_time_1e18_per_ohm_m_s": {"300 K": [0.078, 0.77, 7.2, null], "600 K": [0.075, 0.75, 7.1, null], "900 K": [0.073, 0.73, 7.0, null]}, "conductivity_over_relaxation_time_by_axis_1e18_per_ohm_m_s": {"best conducting": {"300 K": [0.082, 0.82, 7.7, null], "600 K": [0.08, 0.8, 7.6, null], "900 K": [0.078, 0.77, 7.4, null]}, "second": {"300 K": [0.079, 0.79, 7.3, null], "600 K": [0.077, 0.76, 7.2, null], "900 K": [0.075, 0.74, 7.1, null]}, "third": {"300 K": [0.072, 0.71, 6.6, null], "600 K": [0.069, 0.69, 6.5, null], "900 K": [0.067, 0.67, 6.4, null]}}, "fermi_level_above_the_conduction_band_bottom_eV": {"300 K": [-0.04, 0.03, 0.21, null], "600 K": [-0.14, -0.01, 0.2, null], "900 K": [-0.26, -0.07, 0.18, null]}, "conductivity_mass_in_electron_masses": {"300 K": [0.36, 0.37, 0.39, null], "600 K": [0.37, 0.38, 0.4, null], "900 K": [0.39, 0.39, 0.41, null]}, "seebeck_mass_in_electron_masses": {"300 K": [0.36, 0.36, 0.36, null], "600 K": [0.36, 0.36, 0.37, null], "900 K": [0.36, 0.36, 0.37, null]}, "highest_power_factor_over_relaxation_time_1e10_W_per_m_K2_s": {"300 K": 2.5, "600 K": 6.8, "900 K": 12}, "doping_at_that_power_factor_per_cm3": {"300 K": 2e+19, "600 K": 5e+19, "900 K": 1e+20}, "seebeck_coefficient_at_that_power_factor_microvolt_per_K": {"300 K": -130, "600 K": -134, "900 K": -135}, "gap_of_these_bands_eV": 4.62}, "ground_state": {"method": "r²SCAN", "program": "dft", "energy_above_hull_meV_per_atom": 0, "magnetic_order": "none"}, "notes_on_the_results": {"notes": ["The bands are r²SCAN's, corrected by a fit to HSE06's own levels at 44 k-points. Near the edges the fit misses a point that is left out of it by about 2 meV, on average.", "The bands have a gap of 4.62 eV, against a gap of 3.47 eV in r²SCAN with spin–orbit coupling.", "Within 0.3 eV of their bottom, the conduction bands have minima at Γ (one valley).", "A null Seebeck coefficient at one doping is where the Fermi level would lie over 0.5 eV beyond the gap, which wasn't calculated."]}, "run_times": {"this_property": ["r²SCAN+SOC single point with band energies, 7 runs (16 atoms, 60 k-points): from 22 s (bands at 14 k-points) to 2.1 min (bands at 71 k-points) on 16 vCPUs, summing to 7.6 min.", "Gaussian-process model of a hybrid's correction to the bands, 3 runs: 1 to 2 s each on 4 vCPUs (Intel Xeon), summing to 5 s.", "HSE06+SOC single point with band energies, 2 runs (16 atoms, 3×3×3 k-mesh, light settings): 4.7 min (bands at 12 k-points) and 6.7 min (bands at 18 k-points) on 16 vCPUs (AMD EPYC).", "BoltzTraP2, band interpolation and Boltzmann transport (16 atoms, 8 bands, 349 irreducible k-points): 8 s on 4 vCPUs (Intel Xeon).", "BoltzTraP2, band interpolation and search for valleys (16 atoms, 8 bands, 349 irreducible k-points): 5 s on 4 vCPUs (Intel Xeon).", "Together these used 5.1 vCPU-hours."]}}